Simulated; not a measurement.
{"formula": "NaInGa2Br8", "space_group": "P-3", "property": "orbital make-up of the electronic states", "method": {"name": "r²SCAN+rVV10, with Löwdin's projections of the states", "program": "our DFT code", "known_error": "In our tests on 61 crystals, our DFT code and VASP agreed within 0.05 eV on a centre and 1 point on a share nine times in ten, but another choice of orbitals often changes a share by 10 to 60% of itself, and typically moves a centre by 0.1 eV, or by 0.3 for an early metal's d and 0.7 for a metal's p."}, "notes": ["Our DFT code projects the states on free atoms' orbitals, made orthogonal by Löwdin's method, and our own script averages over energy, so counts and shares are approximate.", "A shell's centre is the mean energy of the middle 80% of its filled states, over all its element's atoms, and its marks are the means around their 10% and 90% points. Its count includes its share of the bonds, so a formally empty shell has one too.", "Energies are from the valence-band top, and states are counted down to −17 eV. A shell may have gaps between its marks, so its centre is a mean and needn't be a level. Weight in a distant band can pull a mark far out, and the centre too.", "The shares of the highest filled and the lowest empty state are means over any states that are degenerate with them. Those within 0.3 eV can differ, since a flatter band nearby can outweigh that state.", "The rest of the states lies in shells that aren't named, such as most elements' outer s, or in no orbital, as between the atoms. Most metals' empty p shells aren't projected on, so their neighbours' counts and shares take in part of that weight.", "These states are calculated without spin–orbit coupling, which would split Br 4p and In 5p.", "The remaining notes are on the crystal's structure and ground state.", "The gap of a halide in r²SCAN+rVV10 is typically 25 to 35% too narrow, by our tests."], "structure": {"cell": {"a": 6.656, "c": 9.758}, "sites": [["Na", "1a", 0, 0, 0], ["In", "1b", 0, 0, 0.5], ["Ga", "2d", "1/3", "2/3", 0.2598], ["Br", "2d", "1/3", "2/3", 0.4983], ["Br", "6g", -0.0051, 0.3361, 0.1867]], "relaxed_in": "r²SCAN+rVV10", "starting_structure": "a calculated one from the Alexandria database"}, "values": {"filled_shells": {"In 5s": {"electrons_per_atom": 2.0, "centre_eV": -1.77, "lower_mark_eV": -3.1, "upper_mark_eV": -0.1}, "In 5p": {"electrons_per_atom": 0.6, "centre_eV": null, "lower_mark_eV": null, "upper_mark_eV": -0.5}, "Ga 4s": {"electrons_per_atom": 0.9, "centre_eV": -6.95, "lower_mark_eV": -14.2, "upper_mark_eV": -5.3}, "Ga 4p": {"electrons_per_atom": 1.6, "centre_eV": null, "lower_mark_eV": null, "upper_mark_eV": -1.8}, "Br 4p": {"electrons_per_atom": 5.4, "centre_eV": -1.28, "lower_mark_eV": -3.3, "upper_mark_eV": -0.2}}, "shares_within_0.3_eV_of_the_valence_band_top_percent": {"Br 4p": 92, "In 5s": 7, "the rest": 1}, "shares_within_0.3_eV_of_the_conduction_band_bottom_percent": {"Ga 4s": 33, "Br 4p": 30, "In 5p": 14, "Ga 4p": 1, "the rest": 22}, "shares_of_the_highest_filled_state_percent": {"Br 4p": 80, "In 5s": 19, "the rest": 1}, "shares_of_the_lowest_empty_state_percent": {"Ga 4s": 39, "Br 4p": 31, "the rest": 30}}, "ground_state": {"method": "r²SCAN+rVV10", "program": "our DFT code", "energy_above_hull_meV_per_atom": 11, "magnetic_order": "none"}, "notes_on_the_results": {"notes": ["Part of In 5p lies far down, among the s bands, which pull its lower mark down to −13.1 eV, and can pull its centre too, which comes out at −2.54 eV, so neither is given as a value.", "Part of Ga 4p lies far down, among the s bands, which pull its lower mark down to −14.0 eV, and can pull its centre too, which comes out at −5.92 eV, so neither is given as a value."]}, "run_times": {"this_property": ["Our DFT code, r²SCAN+rVV10 single point with density of states (12 atoms, 75 k-points, 600-point k-mesh for the density of states): 30 s on 16 vCPUs (Intel Xeon)."]}}